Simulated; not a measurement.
{"formula": "Pd2SnSb", "space_group": "P-6m2", "property": "orbital make-up of the electronic states", "method": {"name": "r²SCAN, with Löwdin's projections of the states", "program": "our DFT code", "known_error": "In our tests on 61 crystals, our DFT code and VASP agreed within 0.05 eV on a centre and 1 point on a share nine times in ten, but another choice of orbitals often changes a share by 10 to 60% of itself, and typically moves a centre by 0.1 eV, or by 0.3 for an early metal's d and 0.7 for a metal's p."}, "notes": ["Our DFT code projects the states on free atoms' orbitals, made orthogonal by Löwdin's method, and our own script averages over energy, so counts and shares are approximate.", "A shell's centre is the mean energy of the middle 80% of its filled states, over all its element's atoms, and its marks are the means around their 10% and 90% points. Its count includes its share of the bonds, so a formally empty shell has one too.", "Energies are from the Fermi level, and states are counted down to −12 eV, or −17 for Sn 5s, Sn 5p, Sb 5s and Sb 5p. A shell may have gaps between its marks, so its centre is a mean and needn't be a level. Weight in a distant band can pull a mark far out, and the centre too.", "Densities of states are of both spins, and are converged to about 5%, except beside narrow peaks and in dips. Those at the Fermi level are averaged over about 0.1 eV, so beside a steep edge they take in its tail.", "The rest of the states lies in shells that aren't named, such as most elements' outer s, or in no orbital, as between the atoms. Most metals' empty p shells aren't projected on, so their neighbours' counts and shares take in part of that weight.", "These states are calculated without spin–orbit coupling, which would split Sb 5p and Sn 5p."], "values": {"filled_shells": {"Pd 4d": {"electrons_per_atom": 9.3, "centre_eV": -3.55, "lower_mark_eV": -5.2, "upper_mark_eV": -2.0}, "Sn 5s": {"electrons_per_atom": 1.5, "centre_eV": -7.53, "lower_mark_eV": -8.9, "upper_mark_eV": -2.4}, "Sn 5p": {"electrons_per_atom": 2.5, "centre_eV": -3.25, "lower_mark_eV": -6.3, "upper_mark_eV": -0.6}, "Sb 5s": {"electrons_per_atom": 1.7, "centre_eV": -9.63, "lower_mark_eV": -11.1, "upper_mark_eV": -3.2}, "Sb 5p": {"electrons_per_atom": 3.3, "centre_eV": -3.52, "lower_mark_eV": -6.0, "upper_mark_eV": -0.6}}, "states_at_the_fermi_level_per_eV_per_atom": 0.35, "mean_states_per_eV_per_atom_in_ranges_from_the_fermi_level": {"−1.5 to 0 eV": 0.48, "−0.3 to 0 eV": 0.47, "0 to 0.3 eV": 0.33, "0 to 1.5 eV": 0.37}, "shares_at_the_fermi_level_percent": {"Sb 5p": 35, "Pd 4d": 29, "Sn 5p": 22, "Sn 5s": 5, "Sb 5s": 4, "the rest": 6}, "states_at_the_fermi_level_per_eV_per_atom_of_its_element": {"Pd 4d": 0.2, "Sn 5s": 0.077, "Sn 5p": 0.31, "Sb 5s": 0.051, "Sb 5p": 0.49}}, "structure": {"cell": {"a": 4.063, "c": 5.679}, "sites": [["Pd", "2g", 0, 0, 0.25], ["Sn", "1c", "1/3", "2/3", 0], ["Sb", "1f", "2/3", "1/3", 0.5]], "relaxed_in": "r²SCAN", "starting_structure": "a calculated one, made by putting other elements into a structure from the Materials Project or the Crystallography Open Database and relaxing it with the learned potential PET-OMat"}, "ground_state": {"method": "r²SCAN", "program": "our DFT code", "energy_above_hull_meV_per_atom": 0, "magnetic_order": "none"}, "notes_on_the_results": {"notes": ["Within 1.5 eV of the Fermi level the density of states, per eV and atom and averaged over about 0.1 eV, is highest (0.57) at −0.30 eV. Within 1.5 eV of the Fermi level it is lowest (0.32) at +0.25 eV."]}, "run_times": {"this_property": ["Our DFT code, r²SCAN single point with density of states (4 atoms, 600 k-points, 4,332-point k-mesh for the density of states): 34 s on 4 vCPUs (AMD EPYC)."]}}